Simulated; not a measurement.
{"formula": "Fr2MnI5", "space_group": "I4mm", "property": "refractive index and optical absorption", "method": {"name": "r²SCAN+U+rVV10 by independent particles, moved to HSE06's gap, without excitons, local fields, phonons or spin–orbit coupling", "program": "dft", "known_error": "In our test on PbTe, whose gap spin–orbit coupling nearly closes, this method falsely made it a solar cell of 28% efficiency."}, "notes": ["In a magnet one shift for all transitions is crude, and those within an ion's own shell, which colour many such crystals, are missing. If p, d or f levels of I form a band edge, spin–orbit coupling mixes them, which can brighten a weak or forbidden transition, though not one that parity forbids, and can shrink the spread between polarisations.", "Spin–orbit coupling, which is left out, may change the gap and this spectrum.", "HSE06 can hold up moments and open a false gap in a compound that is really a metal, as many with one d electron or a mixed valence are.", "The onsets share the error of HSE06's gap. We have no test on such magnets, and in our tests on 44 magnetic insulators of 3d metals HSE06 missed the measured gap by 0.7 eV on average.", "Coordinates of k are in the reciprocal axes of the conventional cell.", "The remaining notes are on the crystal's structure and ground state.", "Nearly all the compounds of Fr from which the hull is built are copies of like elements' compounds, so a missing competing phase is likelier than usual.", "The ground state's two gaps alone don't show whether spin–orbit coupling has inverted the bands.", "In our tests on five chlorides and bromides, the gap in r²SCAN with a U was up to 1.5 eV too narrow.", "With spin–orbit coupling a gap in r²SCAN+U+rVV10 is usually too narrow, unless the bands are inverted, so it needn't be nearer the real one than the gap without.", "r²SCAN+U+rVV10 can choose the wrong magnetic order, or give one to a crystal that really has none."], "caution": "Some of these results are doubtful; see the notes after them.", "values": {"refractive_index_at_long_wavelengths": 2.7, "electronic_permittivity": 7.3, "refractive_index_at_589_nm": 1.65, "refractive_index_at_589_nm_by_polarisation": {"across c": 1.61, "along c": 1.72}, "birefringence_at_long_wavelengths": 0.703, "birefringence_at_589_nm": 0.107, "abbe_number": null, "onset_of_direct_absorption_at_1_per_μm_eV": 0.76, "onset_above_band_gap_eV": 0.09, "onset_of_direct_absorption_at_10_per_μm_eV": 0.86, "direct_absorption_at_589_nm_per_μm": 2.1, "efficiency_of_an_ideal_solar_cell_0.5_μm_thick_by_direct_absorption_percent": 19.3}, "structure": {"cell": {"a": 8.34, "c": 10.935}, "sites": [["Fr", "4b", 0, 0.5, 0], ["Mn", "2a", 0, 0, 0.2069], ["I", "2a", 0, 0, 0.9564], ["I", "8c", 0.229, 0.229, 0.252]], "relaxed_in": "r²SCAN+U+rVV10 (U = 1.7 eV on Mn)", "starting_structure": "a guess, made by putting other elements into another crystal's structure, with its cell estimated from like compounds, by learned potentials and a fit to DFT's volumes"}, "ground_state": {"method": "r²SCAN+U+rVV10", "program": "dft", "energy_above_hull_meV_per_atom": 72, "magnetic_order": "ferromagnetic"}, "notes_on_the_results": {"notes": ["Spin–orbit coupling takes much of r²SCAN+U+rVV10's gap, so this spectrum, which lacks it, may be far from the real one.", "Every transition is moved up by 0.31 eV, which makes the least direct gap 0.76 eV, as in HSE06. The band gap in HSE06 is 0.67 eV, and without phonons nothing is absorbed between the two.", "The transition across r²SCAN+U+rVV10's least direct gap, at the zone-boundary point k = (0.5, 0.5, 0), is weak: its Kane energy 2|p|²/m is 0.43 eV, as a mean over polarisations (0.64 across c and 0.00 along c). No transition at that point up to 3.0 eV higher has a mean Kane energy of 1 eV.", "Some polarisation reaches 1 per μm at 0.76 eV, and at 0.84 eV all of them do, a spread of 0.08 eV. By axis, it is first reached at 0.76 eV across c and 0.84 eV along c.", "Up to 8 eV, the mean ε₂, smoothed by 0.1 eV, has 5 peaks, of which the lowest in energy and the most prominent are 11 at 1.0 eV, 0.98 at 3.1 eV, 1.9 at 4.2 eV and 6.1 at 7.3 eV.", "Light of 589 nm lies above the direct gap, so the index there is the real part of a complex one, which we haven't tested and which can change fast with the wavelength. The mean index rises by 0.4891 from 656 to 486 nm, for an Abbe number of 1.3, which doesn't count, since the crystal absorbs at or near those wavelengths.", "Sunlight (AM1.5G) offers 61.1 mA/cm² above the band gap of 0.67 eV, of which a film 500 nm thick on a mirror, with no reflection at its front, absorbs 53.9 by direct transitions. With only the radiative loss of a perfect absorber with that gap, a film's efficiency would be 19.3%.", "Where absorption is strong near so narrow a direct gap, a small error in that gap changes the index greatly, even at long wavelengths. So the index, the permittivity and any birefringence may be far off."]}, "run_times": {"this_property": ["HSE06 single point with band energies, 2 runs (8 atoms, 3×3×3 k-mesh, bands at 5 k-points, spin-polarised): 46 to 55 s each on 32 vCPUs (Intel Xeon).", "PBEsol+U single point, 2 runs (8 atoms, 2×2×2 k-mesh, spin-polarised): 22 to 28 s each on 4 vCPUs (Intel Xeon).", "PBEsol+U search for the lowest filling of the orbitals (8 atoms, 2×2×2 k-mesh, spin-polarised, light settings): 9 s on 4 vCPUs (Intel Xeon).", "r²SCAN+U+rVV10 single point with independent-particle optics, 2 runs (8 atoms, 256 k-points, spin-polarised): 1.7 min (1 k-point for the optics, 18 empty bands) and 10 min (68 empty bands, k·p interpolation between the k-points) on 16 vCPUs (Intel Xeon).", "Together these used 4.1 vCPU-hours."]}}